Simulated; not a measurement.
{"formula": "Mg2ZrPt3", "space_group": "P4/mmm", "property": "Bader charges", "method": {"name": "r²SCAN, with Bader's analysis of the density", "program": "our DFT code", "known_error": "In our tests on over 100 crystals, our DFT code's and VASP's mean charges of an element differed by 0.01 e in the median, and by about 0.3 e at most, in perchlorates, where our DFT code's match a calculation with all the electrons."}, "notes": ["Sites are numbered by element in the order of the structure's list, and are given only where an element's atoms differ by 0.05 e or more.", "A Bader charge is not an oxidation state: in a salt it's usually smaller, and in an alloy it also counts how the atoms share the space.", "Our own script averages the atoms' charges, and gives any maximum of the density on a bond between two like atoms of a non-metal or metalloid to those atoms.", "Electrons between the atoms, as in an electride, count as an atom's unless the density has a maximum there.", "The values leave out spin–orbit coupling."], "caution": "The crystal's structure or ground state is in some doubt; see the notes after the results.", "structure": {"cell": {"a": 3.049, "c": 10.578}, "sites": [["Mg", "2g", 0, 0, 0.3431], ["Zr", "1a", 0, 0, 0], ["Pt", "1d", 0.5, 0.5, 0.5], ["Pt", "2h", 0.5, 0.5, 0.1802]], "relaxed_in": "r²SCAN", "starting_structure": "a calculated one from the Alexandria database"}, "values": {"mean_charges_e": {"Mg": 1.62, "Zr": 1.64, "Pt": -1.63}, "charges_of_unlike_sites_e": {"Pt1": -1.72, "Pt2": -1.58}, "mean_basin_volumes_Å3": {"Mg": 5.1, "Zr": 13.0, "Pt": 25.0}}, "ground_state": {"method": "r²SCAN", "program": "our DFT code", "energy_above_hull_meV_per_atom": 57, "magnetic_order": "antiferromagnetic", "kind_of_order_is_decided_in_this_method": false}, "notes_on_the_results": {"notes": ["The remaining notes are on the crystal's structure and ground state.", "The magnetic order is undecided, since the lowest states are too close to rank with confidence. DFT often gives a metal weak moments that the real one lacks, so this one's may not be real."]}, "run_times": {"this_property": ["Our DFT code, r²SCAN single point with Bader charges (12 atoms, 512 k-points, spin-polarised): 25 s on 16 vCPUs (AMD EPYC)."]}}